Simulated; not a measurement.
{"formula": "Ru4Ga3Al", "space_group": "Pmmm", "property": "Mössbauer parameters", "of": {"nucleus": "99Ru"}, "method": {"name": "r²SCAN", "program": "dft", "known_error": "In our tests its isomer shifts missed 11 measured ones by 0.06 mm/s on average, of a range of 1.9."}, "notes": ["The parameters are for atoms at rest. Velocities are for the γ ray of 89.4 keV. The coupling is eQVzz, for the excited level's tabulated quadrupole moment Q of +231 mb (Stone, IAEA, INDC(NDS)-0833, 2021). A site's number counts its element's sites in the structure's order.", "The isomer shift is against Ru metal, from the density at the nucleus by a straight line that is fitted to the measured shifts of 11 sites. Four of those are complex ions, which we calculated in salts of our own choice. We haven't compared this nucleus's calculated couplings with measured ones.", "Where the asymmetry is near 1, the signs and Vzz's axis say little."], "caution": "Some of these results are doubtful; see the notes after them.", "values": {"sites": {"Ru1": {"isomer_shift_mm_per_s": -0.57, "quadrupole_coupling_mm_per_s": 0.03, "Vzz_1e21_V_per_m2": 0.44, "asymmetry": 0.99}, "Ru2": {"isomer_shift_mm_per_s": -0.49, "quadrupole_coupling_mm_per_s": -0.07, "Vzz_1e21_V_per_m2": -0.96, "asymmetry": 0.84, "Vzz_axis": "along b"}, "Ru3": {"isomer_shift_mm_per_s": -0.53, "quadrupole_coupling_mm_per_s": -0.06, "Vzz_1e21_V_per_m2": -0.82, "asymmetry": 0.76, "Vzz_axis": "along c"}}, "mean_isomer_shift_mm_per_s": -0.53}, "structure": {"cell": {"a": 2.995, "b": 4.232, "c": 8.468}, "sites": [["Ru", "1a", 0, 0, 0], ["Ru", "1c", 0, 0, 0.5], ["Ru", "2r", 0, 0.5, 0.2495], ["Ga", "1f", 0.5, 0.5, 0], ["Ga", "2s", 0.5, 0, 0.2525], ["Al", "1h", 0.5, 0.5, 0.5]], "relaxed_in": "r²SCAN", "starting_structure": "a calculated one from the Alexandria database"}, "ground_state": {"method": "r²SCAN", "program": "dft", "energy_above_hull_meV_per_atom": 2, "magnetic_order": "none"}, "notes_on_the_results": {"notes": ["At Ru1 the asymmetry is so near 1 that the quadrupole coupling and Vzz have no sign.", "At Ru2, a coarser mesh of k-points changes the quadrupole coupling by 0.01 mm/s.", "By Löwdin's projections, Ru1's d orbitals hold 7.52 electrons, and dxy + dx²−y² − (dxz + dyz)/2 − dz² is −0.02, with z along the axis of Vzz; Ru2's d orbitals hold 7.57 electrons, and dxy + dx²−y² − (dxz + dyz)/2 − dz² is −0.06, with z along the axis of Vzz; Ru3's d orbitals hold 7.54 electrons, and dxy + dx²−y² − (dxz + dyz)/2 − dz² is −0.03, with z along the axis of Vzz. These counts move charge from anions to cations, so they compare only between sites with like neighbours, and to about 0.03 electron. A positive imbalance makes Vzz more positive, but uneven p orbitals, which aren't counted, often outweigh it."]}, "run_times": {"this_property": ["r²SCAN single point with electric field gradients, 2 runs (8 atoms): 13 s (1,728 k-points) and 24 s (3,528 k-points) on 16 vCPUs (AMD EPYC).", "r²SCAN single point (8 atoms, 840 k-points): 30 s on 4 vCPUs (AMD EPYC).", "Together these used 12 vCPU-minutes."]}}